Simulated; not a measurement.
{"formula": "C10H6N8", "space_group": "P2_1/c", "property": "relaxed structure and formation energy", "method": {"name": "r²SCAN+rVV10", "program": "dft", "known_error": "On molecular and organic crystals with hydrogen in our tests, none with a Hubbard U, it put 14 formation energies 0.1 eV per atom below their measured enthalpies, and made volumes 5% too small, on average. Its competing phases and elements may have used any of our builds. Put on one zero, their energies agreed within 0.13 meV per atom in nine of ten, but about one magnetic run in fifty ended in another state."}, "notes": ["The hull is built from a list of measured and predicted phases of these elements, in the same method. Most of those were relaxed by a learned potential and then loosely by DFT, which in a few left the potential's cell as it was.", "The formation energy leaves out zero-point energy, which matters with so much hydrogen.", "The cohesive energy is relative to free atoms, and not to free molecules.", "An organic compound can lie far above the hull and still keep, since its bonds change only over high barriers.", "The groups are judged by their atoms' distances, and leave out bonds to metals.", "A label such as C1 counts that element's sites, in the structure's order.", "The formation energy is relative to graphite, H₂ molecules and N₂ molecules.", "Our list of phases has no other structure of this formula, so none was compared."], "caution": "Some of these results are doubtful; see the notes after them.", "structure": {"cell": {"a": 12.845, "b": 5.433, "c": 6.732, "beta": 91.53}, "sites": [["C", "4e", 0.0938, 0.0049, 0.0665], ["C", "4e", 0.2025, 0.0063, 0.141], ["C", "4e", 0.2655, 0.7017, 0.6193], ["C", "4e", 0.3382, 0.2076, 0.2891], ["C", "4e", 0.4018, 0.0037, 0.2629], ["H", "4e", 0.2334, 0.6298, 0.057], ["H", "4e", 0.3685, 0.1256, 0.8578], ["H", "4e", 0.4833, 0.0088, 0.3105], ["N", "4e", 0.0295, 0.1812, 0.1292], ["N", "4e", 0.0665, 0.6755, 0.4396], ["N", "4e", 0.2389, 0.2107, 0.2282], ["N", "4e", 0.3652, 0.7023, 0.6785]], "relaxed_in": "r²SCAN+rVV10", "before_relaxation": {"source": "a measured one from the Crystallography Open Database", "space_group": "P2_1/c", "cell": {"a": 12.968, "b": 5.596, "c": 6.813, "beta": 92.1}, "sites": [["C", "4e", 0.0932, 0.0074, 0.0665], ["C", "4e", 0.2021, 0.0121, 0.1412], ["C", "4e", 0.264, 0.6915, 0.6295], ["C", "4e", 0.3373, 0.2166, 0.2785], ["C", "4e", 0.3995, 0.0166, 0.2633], ["H", "4e", 0.2347, 0.6653, 0.0776], ["H", "4e", 0.3662, 0.1418, 0.8342], ["H", "4e", 0.4699, 0.0265, 0.3066], ["N", "4e", 0.029, 0.176, 0.1307], ["N", "4e", 0.0676, 0.6676, 0.439], ["N", "4e", 0.238, 0.2176, 0.2176], ["N", "4e", 0.3634, 0.6904, 0.6892]]}}, "values": {"formation_energy_eV_per_atom": 0.223, "energy_above_hull_meV_per_atom": 371, "cohesive_energy_eV_per_atom": 5.17, "band_gap_eV": 1.45, "gap_is_direct": true, "least_direct_gap_eV": 1.45, "density_g_per_cm3": 1.68, "volume_Å3_per_atom": 9.78, "magnetic_order": "none", "covalent_groups_of_non_metals_per_formula_unit": {"C10H6N8": 1}, "dimensions_of_bonding": 0, "is_polar": false, "nearest_neighbours_Å": {"C–H": 1.08, "N–N": 1.31, "C–N": 1.33}, "neighbours": {"C1": "2 N at 1.34 Å and 1 C at 1.47 Å", "C2": "1 N at 1.33 Å and 2 C at 1.40 and 1.47 Å", "C3, C4 and C5": "1 H at 1.08 to 1.09 Å, 1 N at 1.33 to 1.34 Å and 1 C at 1.39 to 1.40 Å (N–C–C 121 to 122°)", "H1, H2 and H3": "1 C at 1.08 to 1.09 Å", "N1 and N2": "1 N at 1.31 Å and 1 C at 1.34 Å (N–N–C 117 to 118°)", "N3 and N4": "2 C at 1.33 to 1.34 Å (117° apart)"}, "lowest_mixture_of_other_formulas": [{"formula": "C3H6N6", "space_group": "P2_1/c", "share_of_atoms": 0.625, "formation_energy_eV_per_atom": -0.23}, {"formula": "C", "share_of_atoms": 0.292}, {"formula": "N2", "space_group": "P4_2/mnm", "share_of_atoms": 0.083, "formation_energy_eV_per_atom": -0.047, "structure_is_from": "the Materials Project"}], "energy_above_that_mixture_meV_per_atom": 371}, "measured": ["Measured at 150 K: a = 12.968 Å, b = 5.596 Å, c = 6.813 Å and β = 92.10° (Oxtoby et al., CrystEngComm, 2003; COD 7204618). The relaxed volume is 5.0% smaller. In the measured cell, the relaxed fractional coordinates put every atom but H within 0.11 Å of its measured place, and every H within 0.25 Å. A measured place of H is often rough, above all where it was found with X-rays, which hardly see H and put it too near the atom that it is bonded to.", "Measured: volume 10.29 Å³/atom (150 K, diffraction).", "Measured: volume 10.63 Å³/atom (173 K, diffraction)."], "notes_on_the_results": {"notes": ["DFT reaches this structure both by itself and after a learned potential has taken the relaxation's first steps. No distortion of lower symmetry was looked for, except any that an order of spins or orbitals brings, so the crystal may be unstable against one.", "The strongest bonds, judged by their lengths, form separate C₁₀H₆N₈ groups, and the shortest contact between those is H–H at 2.36 Å. Between atoms other than H it is C–N at 3.11 Å.", "No moments survive from a start with parallel spins.", "The band gap is direct, at the zone-boundary point k = (0.5, 0, 0). The valence bands are as high at a point near k = (0.33, 0, 0.4), to within 0.01 eV. The conduction bands are as low at Γ, to within 0.01 eV. Here k is in the reciprocal axes of the conventional cell.", "In our tests on crystals of molecules, so narrow a gap in r²SCAN+rVV10 was typically 25 to 40% narrower than HSE06's, which may itself be too narrow."]}, "run_times": {"relaxation_and_ground_state": ["The learned potential PET-MAD, first guess at the structure, which DFT may not use (48 atoms): 18 s on 4 vCPUs (Intel Xeon).", "r²SCAN+rVV10 single point, 2 runs (48 atoms, 24 k-points, spin-polarised): 9 to 19 s each on 16 vCPUs.", "r²SCAN+rVV10 relaxation, 4 runs (48 atoms): from 7 s (80 k-points, 2 steps) to 25 s (18 k-points, 9 steps) on 16 vCPUs, summing to 56 s.", "r²SCAN+rVV10 single point with band energies, 3 runs (48 atoms, 24 k-points): from 4 s (bands at 10 k-points) to 8 s (bands at 56 k-points) on 16 vCPUs (AMD EPYC), summing to 17 s.", "Together these used 28 vCPU-minutes."]}}